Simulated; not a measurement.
{"formula": "VOF3", "space_group": "P2_1/c", "property": "effective masses", "method": {"name": "r²SCAN+rVV10 without spin–orbit coupling or phonons, as the bare bands' conductivity masses, averaged over each edge's carriers at 300 K", "program": "The DFT code and BoltzTraP2 26.3.1"}, "notes": ["A carrier's mass is the harmonic mean over directions.", "The distance to the next band is the least at one k-point, among the states within 0.1 eV of the edge.", "A density-of-states mass gives the effective density of states at 300 K, and can lie under the conductivity mass where a band isn't parabolic.", "Coordinates of k are in the reciprocal axes of the conventional cell.", "The remaining notes are on the crystal's structure and ground state.", "A crystal with this formula and space group has been made, but this one began from another, predicted structure, and needn't have the same arrangement of atoms.", "In our tests on thirteen oxides of pentavalent V, the gap in r²SCAN was from 13% narrower than the measured one to 30% wider, and more often wider."], "caution": "Some of these results are doubtful; see the notes after them.", "structure": {"cell": {"a": 4.714, "b": 12.022, "c": 4.706, "beta": 72.78}, "sites": [["V", "4e", -0.0199, 0.1567, 0.2787], ["O", "4e", 0.24, 0.5709, 0.0297], ["F", "4e", 0.2235, 0.7068, 0.4818], ["F", "4e", 0.2175, 0.1927, 0.5009], ["F", "4e", 0.2331, 0.0768, 0.0224]], "relaxed_in": "r²SCAN+rVV10", "starting_structure": "a calculated one from the Materials Project"}, "values": {"electron_mass_mₑ": 23, "electron_masses_by_direction_mₑ": {"at 16° from c": 15, "along b": 25, "at 16° from the normal to the bc plane": 37}, "electron_density_of_states_mass_mₑ": 16, "effective_density_of_conduction_states_at_300_K_per_cm3": 1.6e+21, "conduction_bottom_at": "zone-boundary point k = (0.5, 0, 0)", "distance_to_the_next_conduction_band_eV": 0.0, "hole_mass_mₑ": 12, "hole_masses_by_direction_mₑ": {"at 12° from the normal to the ab plane": 8.0, "at 12° from a": 15, "along b": 20}, "hole_density_of_states_mass_mₑ": 13, "effective_density_of_valence_states_at_300_K_per_cm3": 1.1e+21, "valence_top_at": "near k = (0.36, 0.01, 0.45)", "distance_to_the_next_valence_band_eV": 0.0}, "ground_state": {"method": "r²SCAN+rVV10", "program": "dft", "energy_above_hull_meV_per_atom": 15, "magnetic_order": "none"}, "notes_on_the_results": {"notes": ["A check of the slopes at some points suggests that the interpolation makes the electrons about 12% too heavy.", "The remaining notes are on the crystal's structure and ground state.", "The crystal's relaxation moved far from the starting structure.", "The crystal lies 15 meV per atom above another structure of this formula, one from our own calculations in space group P2_1/c too but with its atoms arranged differently."], "on_the_method": {"known_error": "We have no test on bands as narrow as its electrons' and holes', whose masses depend strongly on the functional, and whose real carriers often hop as small polarons."}}, "run_times": {"this_property": ["r²SCAN+rVV10 single point with band energies, 5 runs (20 atoms, 32 k-points): from 9 s (bands at 74 k-points) to 43 s (bands at 320 k-points) on 16 vCPUs (Intel Xeon), summing to 97 s.", "r²SCAN+rVV10 single point with band energies (20 atoms, 32 k-points, bands at 1 k-point): 14 s on 4 vCPUs (Intel Xeon).", "BoltzTraP2, band interpolation and Boltzmann transport (20 atoms, 12 bands, 298 irreducible k-points): 6 s on 4 vCPUs (AMD EPYC).", "Together these used 27 vCPU-minutes."]}}